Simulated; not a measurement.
{"material": "amorphous Zn₆₅In₂₅Ga₁₀ oxide", "nominal_atomic_percent": {"Ga": 4.6, "In": 11.49, "O": 54.02, "Zn": 29.89}, "how_its_cells_were_made": "The learned potential PET-MAD-S 1.6 cooled 6 melts of about 100 atoms (starting temperature 2800 to 3200 K) at 63 to 570 K/ps, with its pressure corrected to DFT's, to 45% of their starting temperature, and then to 300 K in a few ps. VASP, in r²SCAN+rVV10 without spin, then relaxed each glass's atoms and volume at 0 K. Springs kept the hot anions from pairing. So fast a quench leaves more disorder than a real glass has, and the composition may really crystallise or unmix.", "cell": "Number 1 of 6. One cell's values scatter about the glass's.", "atoms_in_the_cell": {"Ga": 5, "In": 11, "O": 54, "Zn": 30}, "structure": {"method": "A learned potential's quench, last relaxed in r²SCAN+rVV10 by our DFT code.", "cubic_cell_side_angstrom": 10.806, "positions_angstrom": {"Ga": [[0.15, 1.25, 5.22], [9.47, 5.76, 5.86], [0.62, 8.96, 6.02], [4.09, 4.67, 6.13], [1.29, 4.29, 5.48]], "In": [[5.83, 7.97, 10.7], [3.52, 2.67, 0.72], [10.51, 4.74, 10.77], [7.75, 5.78, 8.28], [2.35, 9.68, 9.07], [8.02, 8.61, 6.05], [7.04, 3.71, 4.81], [0.12, 8.88, 0.59], [4.75, 7.8, 7.97], [2.93, 1.6, 3.67], [5.65, 0.36, 9.78]], "O": [[3.02, 5.85, 1.76], [7.59, 3.33, 2.82], [5.48, 3.55, 6.1], [5.34, 1.32, 7.96], [6.82, 1.85, 0.07], [6.58, 9.88, 5.08], [9.8, 9.24, 5.19], [5.73, 5.14, 3.72], [3.98, 0.74, 0.14], [10.63, 6.7, 1.26], [2.19, 8.59, 0.12], [3.23, 3.48, 9.64], [7.91, 6.79, 5.06], [7.0, 6.61, 1.0], [6.75, 7.58, 8.64], [4.0, 1.18, 5.42], [9.43, 1.16, 1.0], [0.16, 3.08, 9.37], [1.28, 2.6, 4.7], [2.36, 0.72, 8.06], [8.61, 4.83, 9.95], [3.48, 10.43, 3.05], [0.63, 10.71, 10.14], [3.39, 8.9, 6.86], [7.98, 9.98, 7.58], [1.53, 7.93, 4.75], [10.38, 1.51, 6.95], [4.89, 8.73, 1.54], [0.21, 4.7, 6.97], [8.25, 2.28, 8.47], [2.88, 5.04, 4.74], [4.4, 2.76, 2.71], [8.28, 4.43, 6.48], [1.9, 2.04, 1.84], [4.66, 7.92, 4.08], [4.69, 6.41, 6.4], [4.22, 6.72, 9.76], [10.68, 5.3, 4.57], [2.75, 3.79, 7.06], [10.4, 4.0, 1.84], [7.38, 1.73, 5.68], [9.3, 6.95, 7.31], [1.1, 5.89, 9.61], [1.32, 10.6, 5.27], [5.38, 4.12, 0.66], [0.74, 10.02, 2.27], [9.58, 7.99, 10.01], [7.07, 9.78, 10.51], [4.52, 9.39, 9.36], [9.65, 1.04, 3.89], [9.05, 9.03, 1.83], [0.82, 8.74, 7.81], [6.66, 0.33, 2.62], [6.17, 4.49, 8.7]], "Zn": [[5.36, 9.72, 3.38], [4.59, 4.87, 9.79], [0.01, 5.65, 2.78], [3.43, 9.98, 1.11], [8.76, 1.77, 10.19], [3.27, 7.5, 5.4], [8.53, 0.89, 7.09], [7.01, 3.75, 10.38], [9.75, 3.36, 7.69], [1.62, 4.29, 8.56], [1.99, 9.41, 3.62], [9.93, 9.79, 3.36], [9.41, 2.52, 2.49], [3.58, 2.25, 8.01], [8.27, 9.02, 9.15], [3.87, 4.63, 3.06], [8.75, 7.22, 1.01], [2.5, 6.64, 0.02], [6.18, 2.12, 1.97], [6.56, 5.03, 1.97], [5.7, 0.65, 6.05], [0.62, 0.91, 1.06], [10.77, 7.19, 8.62], [6.5, 2.89, 7.65], [3.0, 10.72, 6.36], [7.95, 10.53, 1.27], [4.03, 7.26, 2.41], [0.6, 1.27, 8.72], [7.75, 0.51, 4.21], [6.03, 6.76, 4.73]]}}, "density": {"method": "The volume that VASP's r²SCAN+rVV10 gave after the learned potential's quench.", "known_error": "It was 4% from the measured density (root mean square) in 45 oxide glasses and dense films.", "g_per_cm3": 5.84}, "thermal_conductivity": {"method": "Calculated by the harmonic theory of Allen and Feldman, in r²SCAN+rVV10 without spin, by our plane-wave PAW DFT code. That relaxed the cell's atoms again at its volume, to 0.003 eV/Å, and found its force constants by perturbation theory, at 500 eV and Γ. They were interpolated to 4×4×4 wavevectors, with the long-ranged forces of the Born charges. A mode's diffusivity sums its couplings to the others by the heat flux, and we gave that sum's delta function a Gaussian's standard deviation of 0.92 meV, which is four spacings of the lower half of the modes. The modes have Bose–Einstein statistics, and the structure is frozen at every temperature. Anharmonicity, the long free paths of sound waves, any electrons' heat and a film's interfaces are left out.", "known_error": "It usually reads low, and it failed its check on films. For about 55 bulk oxide glasses at room temperature, it gave a median 0.8 of the measured value, and 0.65 to 1.1 for eight in ten. About a quarter of those were measured as diffusivities, which we multiplied by our own heat capacities. For 19 oxide and nitride films the median was 0.8 too, but that range was 0.5 to 1.6, and it predicted the changes between one laboratory's films no better than assuming none. In–Zn and In–Ga–Zn oxides read 0.45 to 0.75, and no oxide of Hf or Zr could be checked. Other temperatures are nearly unchecked, and the cold values can be much lower still, as Si₃N₄'s was at 100 K.", "at_300_k_w_per_m_k": 0.775, "along_x_y_and_z_at_300_k_w_per_m_k": [0.738, 0.75, 0.836], "by_temperature_w_per_m_k": {"100 K": 0.475, "150 K": 0.6, "200 K": 0.682, "250 K": 0.737, "300 K": 0.775, "400 K": 0.82, "500 K": 0.843, "600 K": 0.857}}, "dielectric_response": {"method": "Perturbation theory in r²SCAN+rVV10 by our DFT code, on a shifted 2×2×2 mesh, with the ions' part from the harmonic modes at Γ. One soft mode can dominate that part in a cell.", "known_error": "These weren't themselves checked against measurements. In 356 oxide cells both constants were a median 2% above those of a method in VASP, whose static constant erred by about 25% against measured oxides. That one was 1.6 to 1.8 times too high for five of nine films with much La or Zr, and only 0.4 to 0.6 of the four highest measured constants, those of Nb₂O₅, SrTa₂O₆, LaLuO₃ and a bismuth borate.", "electronic_dielectric_constant": 4.3, "static_dielectric_constant": 13.0, "mean_born_charges_e": {"Ga": 2.91, "In": 3.13, "O": -2.06, "Zn": 2.08}}, "notes_on_the_results": {"remarks": ["1 of the 6 melts showed Bragg peaks at first, and ended amorphous only when cooled again, faster."]}, "run_times": ["r²SCAN+rVV10 relaxation, perturbation theory with a field and Allen–Feldman sums in our DFT code (100 atoms): 691 s on 16 vCPUs (AMD EPYC)."]}